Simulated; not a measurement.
{"formula": "B8O", "space_group": "Pm", "property": "orbital make-up of the electronic states", "method": {"name": "r²SCAN, with Löwdin's projections of the states", "program": "our DFT code", "known_error": "In our tests on 61 crystals, our DFT code and VASP agreed within 0.05 eV on a centre and 1 point on a share nine times in ten, but another choice of orbitals often changes a share by 10 to 60% of itself, and typically moves a centre by 0.1 eV, or by 0.3 for an early metal's d and 0.7 for a metal's p."}, "notes": ["Our DFT code projects the states on free atoms' orbitals, made orthogonal by Löwdin's method, and our own script averages over energy, so counts and shares are approximate.", "A shell's centre is the mean energy of the middle 80% of its filled states, over all its element's atoms, and its marks are the means around their 10% and 90% points. Its count includes its share of the bonds, so a formally empty shell has one too.", "Energies are from the valence-band top, and states are counted down to −12 eV. A shell may have gaps between its marks, so its centre is a mean and needn't be a level. Weight in a distant band can pull a mark far out, and the centre too.", "The shares of the highest filled and the lowest empty state are means over any states that are degenerate with them. Those within 0.3 eV can differ, since a flatter band nearby can outweigh that state.", "The rest of the states lies in shells that aren't named, such as most elements' outer s, or in no orbital, as between the atoms.", "The remaining notes are on the crystal's structure and ground state.", "The gap in r²SCAN is typically 20 to 30% too narrow, by our tests."], "caution": "Some of these results are doubtful; see the notes after them.", "values": {"filled_shells": {"B 2p": {"electrons_per_atom": 2.1, "centre_eV": -4.5, "lower_mark_eV": -9.8, "upper_mark_eV": -1.2}, "O 2p": {"electrons_per_atom": 4.6, "centre_eV": -7.26, "lower_mark_eV": -10.4, "upper_mark_eV": -2.7}}, "shares_within_0.3_eV_of_the_valence_band_top_percent": {"B 2p": 77, "O 2p": 20, "the rest": 3}, "shares_within_0.3_eV_of_the_conduction_band_bottom_percent": {"B 2p": 66, "the rest": 34}, "shares_of_the_highest_filled_state_percent": {"B 2p": 76, "O 2p": 22, "the rest": 2}, "shares_of_the_lowest_empty_state_percent": {"B 2p": 64, "the rest": 35}}, "structure": {"cell": {"a": 5.121, "b": 5.3, "c": 7.338, "beta": 92.4}, "sites": [["B", "1a", 0, 0, 0], ["B", "1a", 0.2106, 0, 0.2024], ["B", "1a", 0.4521, 0, 0.7972], ["B", "1a", 0.6708, 0, 0.9961], ["B", "1b", 0.156, 0.5, 0.5068], ["B", "1b", 0.4852, 0.5, 0.5048], ["B", "1b", 0.6804, 0.5, 0.72], ["B", "1b", 0.9502, 0.5, 0.3018], ["B", "2c", 0.1636, 0.169, 0.8324], ["B", "2c", 0.1951, 0.2651, 0.0609], ["B", "2c", 0.4758, 0.2799, 0.9285], ["B", "2c", 0.5044, 0.1698, 0.1641], ["B", "2c", 0.6579, 0.3337, 0.3352], ["B", "2c", 0.681, 0.2391, 0.5662], ["B", "2c", 0.9648, 0.2373, 0.443], ["B", "2c", 0.986, 0.3345, 0.6756], ["O", "1a", 0.0869, 0, 0.3827], ["O", "1a", 0.5645, 0, 0.6191], ["O", "1b", 0.0735, 0.5, 0.1232]], "relaxed_in": "r²SCAN", "starting_structure": "a calculated one from the Materials Project"}, "ground_state": {"method": "r²SCAN", "program": "our DFT code", "energy_above_hull_meV_per_atom": 20, "magnetic_order": "none"}, "notes_on_the_results": {"notes": ["What a shell has below the lowest energy that is counted, as in the 2s bands of N, O and F, is left out, so its count can be short. That limit may run through a band here, so the marks and centres of O 2p may depend on it."]}, "run_times": {"this_property": ["Our DFT code, r²SCAN single point with density of states (27 atoms, 100 k-points, 968-point k-mesh for the density of states): 45 s on 16 vCPUs (AMD EPYC)."]}}